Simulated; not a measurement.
{"formula": "Ag2FeGeS4", "space_group": "I-42m", "property": "Bader charges", "method": {"name": "r²SCAN, with Bader's analysis of the density", "program": "our DFT code", "known_error": "In our tests on over 100 crystals, our DFT code's and VASP's mean charges of an element differed by 0.01 e in the median, and by about 0.3 e at most, in perchlorates, where our DFT code's match a calculation with all the electrons."}, "notes": ["A Bader charge is not an oxidation state: in a salt it's usually smaller, and in an alloy it also counts how the atoms share the space.", "Our own script averages the atoms' charges, and gives any maximum of the density on a bond between two like atoms of a non-metal or metalloid to those atoms.", "The remaining notes are on the crystal's structure and ground state.", "r²SCAN can choose the wrong magnetic order, or give one to a crystal that really has none."], "caution": "The crystal's structure or ground state is in some doubt; see the notes after the results.", "structure": {"cell": {"a": 5.372, "c": 11.851}, "sites": [["Ag", "4d", 0, 0.5, 0.25], ["Fe", "2a", 0, 0, 0], ["Ge", "2b", 0, 0, 0.5], ["S", "8i", 0.2436, 0.2436, 0.3919]], "relaxed_in": "r²SCAN", "starting_structure": "a calculated one from the Open Quantum Materials Database"}, "values": {"mean_charges_e": {"Ag": 0.45, "Fe": 1.08, "Ge": 1.38, "S": -0.84}, "mean_basin_volumes_Å3": {"Ag": 21.7, "Fe": 13.5, "Ge": 13.5, "S": 25.2}}, "ground_state": {"method": "r²SCAN", "program": "our DFT code", "energy_above_hull_meV_per_atom": 14, "magnetic_order": "antiferromagnetic"}, "notes_on_the_results": {"notes": ["The remaining notes are on the crystal's structure and ground state.", "Without a U, the gap in r²SCAN of a compound with moments on an open d shell can be several times too narrow."]}, "run_times": {"this_property": ["Our DFT code, r²SCAN single point with Bader charges (16 atoms, 128 k-points, spin-polarised): 36 s on 16 vCPUs (Intel Xeon)."]}}